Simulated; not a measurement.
{"formula": "Mo2C", "space_group": "R-3m", "property": "Bader charges", "method": {"name": "r²SCAN, with Bader's analysis of the density", "program": "our DFT code", "known_error": "In our tests on over 100 crystals, our DFT code's and VASP's mean charges of an element differed by 0.01 e in the median, and by about 0.3 e at most, in perchlorates, where our DFT code's match a calculation with all the electrons."}, "notes": ["A Bader charge is not an oxidation state: in a salt it's usually smaller, and in an alloy it also counts how the atoms share the space.", "Our own script averages the atoms' charges, and gives any maximum of the density on a bond between two like atoms of a non-metal or metalloid to those atoms.", "Electrons between the atoms, as in an electride, count as an atom's unless the density has a maximum there."], "values": {"mean_charges_e": {"Mo": 0.73, "C": -1.46}, "mean_basin_volumes_Å3": {"Mo": 14.1, "C": 8.9}}, "structure": {"cell": {"a": 2.979, "c": 14.483}, "sites": [["Mo", "6c", 0, 0, 0.2484], ["C", "3a", 0, 0, 0]], "relaxed_in": "r²SCAN", "starting_structure": "a calculated one from the Alexandria database"}, "ground_state": {"method": "r²SCAN", "program": "our DFT code", "energy_above_hull_meV_per_atom": 69, "magnetic_order": "none"}, "notes_on_the_results": {"notes": ["The remaining notes are on the crystal's structure and ground state.", "The crystal lies 69 meV per atom above another structure of this formula, one from the Materials Project in space group Pbcn."]}, "run_times": {"this_property": ["Our DFT code, r²SCAN single point with Bader charges (3 atoms, 5,324 k-points): 12 s on 4 vCPUs (AMD EPYC)."]}}